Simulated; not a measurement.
{"material": "amorphous SiO₂/largely crystalline HfO₂ with an oxide layer of 75% Lu and 25% La", "family": "dipole layers between amorphous silica and largely crystalline hafnia", "design": {"dopant": "La", "codopant": "Lu", "share": 75}, "added_cations_1e14_per_cm2": {"La": 1.81, "Lu": 5.44}, "method": "Learned potentials made this structure. NEP89 quenched the two films, and PET-MAD relaxed them, and then, with every mass set to 25 u, melted the middle of the stack at 5000 K, held it at 3200 K for 4.5 ps, cooled it to 1400 K in 9 ps and then to 100 K, and relaxed it. r²SCAN at 500 eV (PAW, Γ point, dipole correction) then relaxed it for up to 12 steps, towards 0.12 eV/Å. Atoms tagged 0 stayed where the potentials put them, and those tagged 2 moved as one body. The undoped stacks' and crystalline oxides' values were calculated beforehand in the DFT code, with the same PAW files. A threshold shift is the vacuum step of a blank, which is the same stack with a layer of HfO₂, less this stack's.", "check_against_measurements": "This method missed its check: for six elements, differences between mean shifts were 0.32 V off, where 0.25 was allowed and predicting no change gives 0.44. That supports a large change's direction, and not its size. The other quantities are unchecked. No measured shift was compared for Lu.", "limits": "There is no silicon channel, gate metal or fixed charge, and the layer was put at the interface by hand. The potentials have no explicit long-range electrostatics. PET-MAD's energies favour large dipoles more than r²SCAN's do, so it probably exaggerates differences between layers. The slab's free faces can set its gap. The melt's height is fixed by an assumed volume for each oxide, which the added thickness mostly repeats.", "note": "This is one small glass. Its step scatters from glass to glass by 0.6 to 1.2 V, depending on the layer, so only the mean of many is a prediction. A state's shares are as the DFT code divides it among the atoms, and another division would give other shares.", "zero_of_the_shifts": "The blank only adds HfO₂ to HfO₂, which should shift nothing, yet its vacuum step lies 0.26 ± 0.05 V from that of the stack with no layer, for an unknown cause. So the zero of these shifts is unsure by about that much, and those from the blank were mostly more negative than the measured ones.", "threshold_shift_of_all_cells_V": {"mean": -0.294, "standard_error": 0.073, "cells": 128, "mean_from_the_stack_with_no_layer": -0.029}, "r2SCAN": {"vacuum_step_hafnia_less_silica_eV": -1.775, "slab_gap_eV": 3.912, "highest_filled_state_shares": {"Si": 0.01, "O": 0.82, "Hf": 0.02, "La": 0.0, "Lu": 0.15}, "lowest_empty_state_shares": {"Si": 0.0, "O": 0.4, "Hf": 0.59, "La": 0.0, "Lu": 0.01}, "threshold_shift_V": -0.02, "largest_force_left_eV_per_angstrom": 0.117, "dopants": {"La": {"effective_coordination_number": 4.0, "oxygen_bond_angstrom": 2.285, "share_of_its_oxygens_on_Si": 0.25, "share_of_its_oxygens_on_Hf": 0.75}, "Lu": {"effective_coordination_number": 5.11, "oxygen_bond_angstrom": 2.191, "share_of_its_oxygens_on_Si": 0.41, "share_of_its_oxygens_on_Hf": 0.59}}, "Si_O_Si_bridges": 43, "oxygens_on_one_Si": 10, "O_O_bonds": 0}, "structure_from_the_learned_potentials": {"cell_angstrom": [10.5, 10.5, 29.0], "elements": "Si O O Si O O Si O O O O O O O O O O O Si Si O Si O O O O Si Si O O Si O O Si Si O Si O Si Si O O O O Si Si O O O O O O O Si Si O O O Si Si Si O O Si O O O Si O O O Si O O O O Hf O O O O Hf O O O O Hf O O O O O O Hf O Hf O O Hf O O O O Hf Hf Hf Hf Hf O Hf Hf Hf Hf O Hf Hf Hf O Hf O O O O Hf O Hf O O O O O O O O O O Hf O O Hf O Hf O O La O La O O Lu Lu O O Lu Lu O O O O Lu Lu O O O", "tags": "00100110100011011001000010011011101100100111100001101101110010010111010111121121111211222212122221221222112121112122112211122111221212221122211211111111111111111111", "positions_angstrom": [[9.808, 4.388, 5.95], [6.827, 3.411, 7.744], [9.725, 6.949, 12.031], [0.954, 9.727, 6.398], [6.502, 7.398, 5.402], [4.89, 6.682, 9.843], [2.934, 4.458, 9.092], [2.878, 5.903, 8.306], [8.58, 7.755, 9.74], [0.759, 0.532, 5.412], [5.803, 4.938, 5.954], [9.678, 7.114, 7.406], [5.236, 5.722, 12.189], [5.808, 1.337, 14.865], [9.866, 4.404, 7.565], [3.081, 8.358, 9.233], [0.714, 1.57, 11.022], [4.779, 7.23, 7.239], [6.358, 0.833, 6.386], [9.709, 1.613, 10.563], [8.28, 4.0, 5.556], [10.03, 7.358, 5.842], [0.396, 3.266, 5.457], [7.738, 0.859, 7.284], [6.21, 4.144, 10.284], [0.888, 8.255, 5.716], [6.811, 3.658, 6.148], [9.744, 8.099, 10.883], [0.016, 0.438, 13.552], [4.859, 0.7, 7.102], [10.338, 4.114, 9.076], [2.996, 7.21, 11.581], [6.197, 3.369, 12.902], [3.263, 0.778, 7.536], [5.798, 3.244, 9.004], [3.232, 4.754, 10.677], [3.914, 7.117, 8.582], [10.159, 9.804, 7.42], [6.422, 2.829, 14.422], [6.037, 6.415, 6.597], [4.265, 3.652, 8.563], [10.142, 4.387, 12.654], [5.81, 1.728, 9.52], [1.453, 3.811, 9.006], [4.046, 6.073, 11.126], [0.844, 1.93, 6.262], [7.196, 6.24, 7.756], [6.655, 10.052, 5.405], [10.175, 5.834, 5.276], [4.005, 1.723, 11.525], [9.982, 5.342, 10.097], [2.39, 1.992, 6.825], [0.731, 8.276, 10.33], [4.598, 0.913, 10.281], [7.415, 8.677, 5.799], [5.327, 10.018, 10.726], [9.4, 2.983, 9.765], [3.379, 0.804, 9.147], [9.21, 0.554, 7.931], [8.287, 7.394, 8.174], [9.118, 0.081, 12.815], [6.299, 2.237, 5.541], [8.869, 8.301, 5.154], [2.327, 8.482, 10.716], [10.222, 1.77, 7.462], [7.808, 5.301, 11.892], [8.771, 1.43, 11.927], [6.382, 4.562, 11.821], [7.6, 8.695, 7.441], [9.16, 0.458, 9.531], [2.43, 9.941, 7.066], [9.439, 5.383, 11.659], [9.85, 5.269, 20.251], [4.025, 2.783, 17.597], [5.591, 3.788, 15.452], [6.293, 8.977, 23.834], [4.639, 10.057, 15.289], [9.554, 2.532, 19.408], [2.794, 8.98, 23.836], [9.861, 1.581, 16.158], [6.176, 2.563, 19.57], [10.037, 9.294, 18.455], [2.545, 4.687, 16.157], [4.539, 6.574, 21.832], [4.307, 8.312, 19.054], [1.114, 5.746, 18.009], [4.537, 2.576, 23.408], [9.791, 6.538, 23.793], [1.041, 9.299, 22.023], [2.791, 3.725, 23.846], [1.115, 0.276, 18.103], [6.288, 1.284, 23.779], [6.341, 0.002, 20.157], [2.791, 10.414, 22.303], [1.033, 1.328, 21.823], [6.293, 10.415, 22.306], [4.537, 1.324, 21.822], [7.673, 2.169, 17.548], [9.792, 10.418, 22.309], [9.793, 8.982, 23.841], [8.104, 4.79, 18.01], [4.542, 9.297, 22.017], [8.041, 1.328, 21.827], [4.543, 7.83, 23.413], [0.954, 1.664, 19.64], [7.913, 1.357, 19.564], [1.038, 2.576, 23.413], [2.684, 4.262, 18.239], [6.286, 3.725, 23.836], [0.834, 6.592, 19.77], [8.082, 6.057, 19.56], [9.526, 3.226, 17.38], [8.044, 7.831, 23.413], [6.307, 5.273, 20.236], [6.289, 5.165, 22.312], [2.79, 5.166, 22.318], [4.76, 6.478, 19.687], [2.769, 5.643, 20.059], [1.042, 7.832, 23.418], [9.789, 1.286, 23.783], [2.459, 9.732, 11.663], [9.476, 7.55, 19.23], [8.137, 10.176, 18.223], [9.791, 5.168, 22.319], [8.044, 6.576, 21.831], [2.863, 9.564, 18.432], [9.87, 0.128, 20.148], [1.38, 8.416, 19.206], [8.042, 4.051, 22.026], [8.045, 9.299, 22.02], [2.725, 2.847, 19.862], [2.791, 6.537, 23.789], [1.013, 3.011, 17.997], [2.787, 1.283, 23.774], [1.04, 4.052, 22.031], [6.294, 6.535, 23.783], [6.149, 9.343, 18.476], [3.089, 9.236, 16.45], [4.536, 4.048, 22.021], [8.039, 2.579, 23.413], [9.788, 3.727, 23.845], [4.379, 1.676, 19.668], [2.766, 0.263, 20.154], [1.037, 6.579, 21.835], [6.343, 8.776, 12.111], [10.075, 4.413, 15.801], [1.083, 0.009, 15.603], [9.096, 9.353, 11.718], [7.982, 2.638, 14.728], [0.907, 5.935, 16.002], [10.138, 2.93, 14.099], [6.659, 7.461, 18.983], [4.54, 5.307, 18.138], [7.81, 0.667, 15.873], [3.468, 2.948, 15.341], [4.564, 0.261, 18.227], [6.257, 9.629, 16.489], [10.449, 8.688, 16.599], [3.165, 0.802, 14.757], [6.086, 3.785, 17.664], [2.21, 1.2, 12.397], [5.011, 8.94, 13.804], [1.732, 2.733, 14.076], [7.955, 10.18, 13.851]]}, "structure_after_r2SCAN": {"cell_angstrom": [10.5, 10.5, 29.0], "elements": "Si O O Si O O Si O O O O O O O O O O O Si Si O Si O O O O Si Si O O Si O O Si Si O Si O Si Si O O O O Si Si O O O O O O O Si Si O O O Si Si Si O O Si O O O Si O O O Si O O O O Hf O O O O Hf O O O O Hf O O O O O O Hf O Hf O O Hf O O O O Hf Hf Hf Hf Hf O Hf Hf Hf Hf O Hf Hf Hf O Hf O O O O Hf O Hf O O O O O O O O O O Hf O O Hf O Hf O O La O La O O Lu Lu O O Lu Lu O O O O Lu Lu O O O", "tags": "00100110100011011001000010011011101100100111100001101101110010010111010111121121111211222212122221221222112121112122112211122111221212221122211211111111111111111111", "positions_angstrom": [[9.808, 4.388, 5.95], [6.827, 3.411, 7.744], [9.695, 6.949, 12.039], [0.954, 9.727, 6.398], [6.502, 7.398, 5.402], [4.889, 6.669, 9.851], [2.934, 4.449, 9.078], [2.878, 5.903, 8.306], [8.548, 7.68, 9.746], [0.759, 0.532, 5.412], [5.803, 4.938, 5.954], [9.678, 7.114, 7.406], [5.268, 5.645, 12.167], [5.817, 1.118, 14.624], [9.866, 4.404, 7.565], [3.098, 8.355, 9.225], [0.735, 1.619, 10.928], [4.779, 7.23, 7.239], [6.358, 0.833, 6.386], [9.722, 1.652, 10.51], [8.28, 4.0, 5.556], [10.03, 7.358, 5.842], [0.396, 3.266, 5.457], [7.738, 0.859, 7.284], [6.234, 4.158, 10.228], [0.888, 8.255, 5.716], [6.811, 3.658, 6.148], [9.778, 8.01, 10.816], [0.062, 0.313, 13.341], [4.859, 0.7, 7.102], [10.349, 4.139, 9.071], [2.96, 7.103, 11.561], [6.273, 3.241, 12.766], [3.263, 0.778, 7.536], [5.796, 3.232, 8.985], [3.255, 4.694, 10.666], [3.914, 7.117, 8.582], [10.159, 9.804, 7.42], [6.501, 2.599, 14.248], [6.037, 6.415, 6.597], [4.265, 3.652, 8.563], [10.232, 4.406, 12.665], [5.847, 1.715, 9.483], [1.453, 3.812, 8.984], [4.064, 6.01, 11.125], [0.844, 1.93, 6.262], [7.196, 6.24, 7.756], [6.655, 10.052, 5.405], [10.175, 5.834, 5.276], [4.131, 1.582, 11.521], [10.032, 5.362, 10.114], [2.39, 1.992, 6.825], [0.751, 8.095, 10.227], [4.672, 0.837, 10.215], [7.415, 8.677, 5.799], [5.372, 9.903, 10.519], [9.38, 3.036, 9.764], [3.39, 0.808, 9.146], [9.21, 0.554, 7.931], [8.287, 7.394, 8.174], [9.146, 0.0, 12.646], [6.299, 2.237, 5.541], [8.869, 8.301, 5.154], [2.316, 8.372, 10.681], [10.222, 1.77, 7.462], [7.849, 5.243, 11.869], [8.816, 1.434, 11.889], [6.422, 4.501, 11.775], [7.6, 8.695, 7.441], [9.141, 0.492, 9.518], [2.43, 9.941, 7.066], [9.477, 5.365, 11.673], [9.932, 4.874, 19.907], [4.113, 2.391, 17.363], [5.697, 3.542, 15.304], [6.372, 8.547, 23.488], [4.687, 9.756, 14.974], [9.632, 2.116, 19.139], [2.874, 8.55, 23.49], [9.919, 1.228, 15.928], [6.244, 2.139, 19.323], [10.113, 8.905, 18.121], [2.678, 4.319, 15.918], [4.618, 6.144, 21.486], [4.379, 7.912, 18.682], [1.208, 5.384, 17.681], [4.616, 2.146, 23.062], [9.87, 6.108, 23.447], [1.12, 8.869, 21.677], [2.87, 3.295, 23.5], [1.196, -0.104, 17.768], [6.368, 0.854, 23.433], [6.429, -0.444, 19.816], [2.87, 9.984, 21.957], [1.112, 0.899, 21.477], [6.372, 9.985, 21.96], [4.616, 0.894, 21.477], [7.732, 1.824, 17.312], [9.871, 9.988, 21.963], [9.872, 8.552, 23.495], [8.189, 4.432, 17.711], [4.621, 8.867, 21.671], [8.12, 0.898, 21.481], [4.622, 7.4, 23.067], [1.037, 1.261, 19.326], [7.984, 0.948, 19.255], [1.118, 2.146, 23.067], [2.752, 3.892, 17.981], [6.365, 3.295, 23.49], [0.904, 6.216, 19.43], [8.167, 5.696, 19.244], [9.608, 2.863, 17.13], [8.123, 7.401, 23.068], [6.388, 4.862, 19.88], [6.368, 4.735, 21.966], [2.869, 4.736, 21.973], [4.849, 6.105, 19.357], [2.838, 5.246, 19.743], [1.121, 7.403, 23.072], [9.868, 0.856, 23.438], [2.377, 9.611, 11.634], [9.552, 7.178, 18.917], [8.21, 9.797, 17.869], [9.87, 4.738, 21.974], [8.124, 6.147, 21.485], [2.938, 9.165, 18.079], [9.949, -0.295, 19.816], [1.457, 8.031, 18.861], [8.121, 3.621, 21.68], [8.124, 8.869, 21.675], [2.794, 2.448, 19.592], [2.87, 6.108, 23.443], [1.089, 2.647, 17.736], [2.866, 0.853, 23.428], [1.119, 3.622, 21.685], [6.373, 6.105, 23.438], [6.214, 8.943, 18.122], [3.167, 8.871, 16.094], [4.616, 3.618, 21.675], [8.118, 2.149, 23.067], [9.868, 3.298, 23.499], [4.439, 1.277, 19.325], [2.849, -0.15, 19.812], [1.116, 6.149, 21.489], [6.476, 8.593, 11.805], [10.182, 4.057, 15.589], [1.134, -0.346, 15.308], [9.184, 9.347, 11.503], [8.05, 2.369, 14.553], [1.048, 5.541, 15.652], [10.194, 2.688, 13.858], [6.722, 7.067, 18.649], [4.599, 4.934, 17.84], [7.85, 0.356, 15.66], [3.611, 2.596, 15.115], [4.634, -0.136, 17.881], [6.309, 9.286, 16.148], [10.522, 8.322, 16.269], [3.193, 0.511, 14.485], [6.186, 3.456, 17.484], [2.261, 1.11, 12.256], [5.095, 8.695, 13.466], [1.801, 2.559, 13.89], [7.996, 9.994, 13.633]]}, "run_times": ["melt and quench of 2 cells with the learned potential PET-MAD, 64 runs (164 atoms): 2,063 to 4,478 s each on 4 vCPUs (AMD EPYC, Intel Xeon).", "r²SCAN relaxation, 128 runs (164 atoms): 134 to 1,118 s each on 16 vCPUs (AMD EPYC, Intel Xeon).", "HSE06 single point, 4 runs (164 atoms): 460 to 933 s each on 16 vCPUs (AMD EPYC, Intel Xeon)."]}